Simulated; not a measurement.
{"formula": "K3TlCe2S6", "space_group": "C2/m", "property": "Bader charges", "method": {"name": "r²SCAN+rVV10, with Bader's analysis of the density", "program": "our DFT code", "known_error": "In our tests on over 100 crystals, our DFT code's and VASP's mean charges of an element differed by 0.01 e in the median, and by about 0.3 e at most, in perchlorates, where our DFT code's match a calculation with all the electrons."}, "notes": ["Sites are numbered by element in the order of the structure's list, and are given only where an element's atoms differ by 0.05 e or more.", "A Bader charge is not an oxidation state: in a salt it's usually smaller, and in an alloy it also counts how the atoms share the space.", "Our own script averages the atoms' charges, and gives any maximum of the density on a bond between two like atoms of a non-metal or metalloid to those atoms.", "The values leave out spin–orbit coupling.", "The remaining notes are on the crystal's structure and ground state.", "r²SCAN leaves the 4f electron of trivalent Ce at the Fermi level, which can make an insulator a metal. A partly filled 4f shell has several states in r²SCAN, and a calculation can end in one that is up to 0.1 eV per atom above the lowest.", "With spin–orbit coupling a gap in r²SCAN+rVV10 is usually too narrow, so it needn't be nearer the real one than the gap without."], "caution": "The crystal's structure or ground state is in some doubt; see the notes after the results.", "structure": {"cell": {"a": 18.623, "b": 4.172, "c": 8.789, "beta": 103.11}, "sites": [["K", "2a", 0, 0, 0], ["K", "4i", 0.3475, 0, 0.6611], ["Tl", "2c", 0, 0, 0.5], ["Ce", "4i", 0.332, 0, 0.1668], ["S", "4i", 0.1752, 0, 0.6338], ["S", "4i", 0.1772, 0, 0.0554], ["S", "4i", 0.4736, 0, 0.2355]], "relaxed_in": "r²SCAN+rVV10", "starting_structure": "a calculated one from the Alexandria database"}, "values": {"mean_charges_e": {"K": 0.81, "Tl": 0.56, "Ce": 1.96, "S": -1.15}, "charges_of_unlike_sites_e": {"S1": -1.17, "S2": -1.19, "S3": -1.09}, "mean_basin_volumes_Å3": {"K": 21.5, "Tl": 29.9, "Ce": 19.0, "S": 33.4}}, "ground_state": {"method": "r²SCAN+rVV10", "program": "our DFT code", "energy_above_hull_meV_per_atom": 37, "magnetic_order": "none"}, "notes_on_the_results": {"notes": ["The remaining notes are on the crystal's structure and ground state.", "In r²SCAN+rVV10, a gap as narrow as this crystal's is often half the real one, or less.", "Its Ce comes out tetravalent, with no moment, which is doubtful in a compound without N, O, F or Cl: in our tests Ce was trivalent in all 30 such compounds that had a gap and a measured structure, though most of their formulas ask for that. So the real crystal, if it exists, may have moments on Ce, and then a narrower gap or none, whatever the method's usual error."]}, "run_times": {"this_property": ["Our DFT code, r²SCAN+rVV10 single point with Bader charges (12 atoms, 135 k-points): 21 s on 16 vCPUs (Intel Xeon)."]}}